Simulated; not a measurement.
{"formula": "LaMgAgIn", "space_group": "F-43m", "property": "optical response and colour of a metal", "method": {"name": "r²SCAN", "program": "dft", "known_error": "In our tests on 21 metals, its reflectance near 633 nm missed the measured one by 4 percentage points in the median, but by 19 to 28 in copper, TiN and AuAl₂, and in an earlier test by 38 in VN."}, "notes": ["The spectrum is that of independent particles, without local fields or spin–orbit coupling. The free electrons' damping isn't calculated, but taken as 0.1 eV. The transitions between bands are smeared by 0.1 eV, and their lifetimes, which would smooth peaks and dips, are left out.", "A reflectance is a flat surface's at normal incidence, and the colour is that of its mirror reflection in daylight. They and ε are means over polarisations. The film is free-standing and has that mean ε, and the sunlight is AM1.5G. The sphere is far smaller than the wavelength, and a value for a range is a mean over photon energy. The dip is the lowest clear local minimum from 390 to 750 nm, and its place is only rough.", "r²SCAN puts the filled d bands of Ag too high, so any transitions from them begin too low, in a true metal by some tenths of an eV. r²SCAN misplaces the f levels of La, so the transitions from or to them are unreliable.", "The lowest plasmon is taken as the first energy at which ε₁ rises through zero with an ε₂ under 2, or under 5 if that zero is sharp. The strongest peak of energy loss can lie far higher. Over 8 eV ε₁ often grazes zero, so the plasmon can be many eV wide, and another zero could have counted. Its energy hasn't been tested against measurement."], "values": {"unscreened_plasma_energy_of_free_electrons_eV": 4.65, "lowest_plasmon_eV": 11.31, "interband_onset_eV": 0.35, "reflectance_percent": {"450 nm": 55, "550 nm": 58, "633 nm": 63, "650 nm": 63}, "permittivity_at_633_nm": {"ε1": -7.5, "ε2": 22}, "dip_in_reflectance": {"wavelength_nm": 460, "reflectance_percent": 54}, "interband_ε2": {"0.5 eV": 6.1, "0.75 eV": 13, "1 eV": 23, "1.25 eV": 26, "1.5 eV": 30, "2 eV": 21, "3 eV": 11, "5 eV": 5.9}, "plasmonic_quality_−ε1/ε2_at_633_nm": 0.34, "colour_CIELAB": {"L*": 81, "a*": 3, "b*": 3, "C*": 4}, "sunlight_absorbed_by_an_opaque_piece_percent": 41, "daylight_through_a_10_nm_film_percent": 25, "absorption_of_a_small_sphere_in_water_um2_per_um3": {"400 to 700 nm": 17, "700 to 1350 nm": 4.4}, "mean_interband_ε2_from_800_to_2500_nm": 21}, "structure": {"cell": {"a": 7.365}, "sites": [["La", "4a", 0, 0, 0], ["Mg", "4b", 0.5, 0.5, 0.5], ["Ag", "4c", 0.25, 0.25, 0.25], ["In", "4d", 0.75, 0.75, 0.75]], "relaxed_in": "r²SCAN", "starting_structure": "a calculated one from the Alexandria database"}, "ground_state": {"method": "r²SCAN", "program": "dft", "energy_above_hull_meV_per_atom": 53, "magnetic_order": "none"}, "notes_on_the_results": {"notes": ["The mean ε₁ first rises through zero at 0.79 eV, but with an ε₂ of 19 that is too damped to count as a plasmon. The lowest zero that is sharp, or has little loss, is the plasmon at 11.31 eV.", "Up to 8 eV, the mean ε₂ of the transitions between bands has local peaks of 33 at 1.6 eV and 8.0 at 4.1 eV. It first reaches 1 at 0.35 eV. A clear window, in which it stays under 1 just above the plasmon, is looked for only where the plasmon lies under 5 eV.", "Between 0.5 and 5 eV, a small sphere of it in water absorbs with its most prominent peak at 3.62 eV, where its cross-section for each volume is 67 μm² per μm³ and ε is −2.4 + 5.5i. The sphere's plasmon needs ε₁ near −3.5 and a small ε₂."]}, "run_times": {"this_property": ["r²SCAN single point with independent-particle optics (4 atoms, 9×9×9 k-mesh, 68 bands, k·p interpolation between the k-points): 26 s on 4 vCPUs (AMD EPYC)."]}}